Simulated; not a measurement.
{"formula": "EuNp(PO4)2", "space_group": "P-1", "property": "band gap", "method": {"name": "HSE06, without phonons or spin–orbit coupling", "program": "dft", "known_error": "We have no test on such magnets, and in our tests on four magnetic dioxides of actinides HSE06 missed the measured gap by 0.3 eV on average."}, "notes": ["The least direct gap is taken within one spin.", "HSE06's band edges were sought on its k-mesh, at points where the ground state's bands lie at or near their edges, and where its own levels pointed to a narrower gap. So a place that symmetry doesn't fix is usually taken from those bands, and is only rough.", "HSE06 with spin–orbit coupling isn't set up here for magnets.", "Spin–orbit coupling, which is left out, splits a partly filled f shell, and may change this gap markedly.", "Coordinates of k are in the reciprocal axes of the conventional cell.", "The remaining notes are on the crystal's structure and ground state.", "r²SCAN can make the volume of a compound of divalent Eu 5% too small. It also binds trivalent Eu too weakly, by about 0.6 eV for each Eu atom beyond its usual error, in our test against measurement.", "A partly filled 5f shell has several states in r²SCAN, and a calculation can end in one that is up to 0.1 eV per atom above the lowest, with another gap and another ranking of the magnetic orders.", "The ground state's moments on neptunium are the spins alone, without the orbital moments that spin–orbit coupling brings. The real moments on neptunium, and their order, may be quite different, or they may vanish.", "r²SCAN can give a metal moments that are too large, or that the real one lacks, and can choose the wrong order."], "caution": "The crystal's structure or ground state is in some doubt; see the notes after the results.", "values": {"band_gap_eV": 0.15, "gap_type": "indirect, but nearly direct", "valence_top_at": "zone-boundary point k = (0, 0, 0.5)", "conduction_bottom_at": "zone-boundary point k = (0, 0.5, 0.5)", "least_direct_gap_eV": 0.17, "least_direct_gap_at": "near k = (−0.07, 0.25, 0.43)", "band_gap_with_spin_orbit_eV": null}, "structure": {"cell": {"a": 6.399, "b": 6.729, "c": 6.972, "alpha": 89.51, "beta": 89.74, "gamma": 76.4}, "sites": [["Eu", "2i", 0.094, 0.2168, 0.1571], ["Np", "2i", 0.3955, 0.2781, 0.6658], ["P", "2i", 0.1149, 0.6946, 0.3393], ["P", "2i", 0.3898, 0.8031, 0.8324], ["O", "2i", -0.0012, 0.6145, 0.1732], ["O", "2i", 0.0601, 0.241, 0.5068], ["O", "2i", 0.1964, 0.977, 0.8842], ["O", "2i", 0.2236, 0.8668, 0.281], ["O", "2i", 0.296, 0.6195, 0.788], ["O", "2i", 0.3089, 0.5253, 0.4048], ["O", "2i", 0.4401, 0.2473, 0.008], ["O", "2i", 0.4977, 0.1206, 0.3419]], "relaxed_in": "r²SCAN", "starting_structure": "a guess, made by putting other elements into another crystal's structure, and relaxing or resizing it with learned potentials"}, "ground_state": {"method": "r²SCAN", "program": "dft", "energy_above_hull_meV_per_atom": 0, "band_gap_eV": 0.0, "band_gap_with_spin_orbit_eV": 0.0, "magnetic_order": "ferromagnetic", "kind_of_order_is_decided_in_this_method": false}, "notes_on_the_results": {"notes": ["Both edges belong to the majority spin.", "The remaining notes are on the crystal's structure and ground state.", "Its Eu has a moment of about 6 μB, which marks it as trivalent, or nearly so. The real trivalent ion has no moment in its ground state, since its orbital moment, which is left out here, cancels its spin. r²SCAN also puts its one empty majority-spin 4f level at or just above the Fermi level, which closes any real gap or makes it far too narrow.", "The magnetic order is undecided, since the lowest states are too close to rank with confidence.", "The ground state's Fermi level lies less than 0.1 eV above a gap of about 0.4 eV, with 2 electrons between them for every 24 atoms, and less than 0.1 eV below a gap of about 1.3 eV, with 2 holes between them for every 24 atoms. r²SCAN puts europium's filled 4f states too high, which often closes a gap, and then makes its magnetic order unreliable. In that functional the crystal's electrons nearly fill whole bands, so the real one may well be a semiconductor. r²SCAN puts the filled 5f levels of neptunium too high and the empty ones too low, which can close a gap, and then makes its magnetic order unreliable. Such salts are usually insulators, so the real crystal may well have a gap."]}, "run_times": {"this_property": ["HSE06 single point with band energies, 3 runs (24 atoms, 60 k-points, spin-polarised): from 57 min (bands at 12 k-points) to 1.7 h (bands at 14 k-points) on 32 vCPUs, summing to 3.9 h.", "PBEsol+U single point, 2 runs (24 atoms, 12 k-points, spin-polarised): 23 s to 3.3 min each on 4 vCPUs (AMD EPYC).", "PBEsol+U search for the lowest filling of the orbitals (24 atoms, 12 k-points, spin-polarised, light settings): 4.1 min on 4 vCPUs (AMD EPYC).", "Together these used 126 vCPU-hours."]}}